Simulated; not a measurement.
{"formula": "MgIrTaO6", "space_group": "P4_2nm", "property": "orbital make-up of the electronic states", "method": {"name": "r²SCAN, with Löwdin's projections of the states", "program": "our DFT code", "known_error": "In our tests on 61 crystals, our DFT code and VASP agreed within 0.05 eV on a centre and 1 point on a share nine times in ten, but another choice of orbitals often changes a share by 10 to 60% of itself, and typically moves a centre by 0.1 eV, or by 0.3 for an early metal's d and 0.7 for a metal's p."}, "notes": ["Our DFT code projects the states on free atoms' orbitals, made orthogonal by Löwdin's method, and our own script averages over energy, so counts and shares are approximate.", "A shell's centre is the mean energy of the middle 80% of its filled states, over all its element's atoms, and its marks are the means around their 10% and 90% points. Its count includes its share of the bonds, so a formally empty shell has one too.", "What a shell has below the lowest energy that is counted, as in the 2s bands of N, O and F, is left out, so its count can be short.", "Energies are from the valence-band top, and states are counted down to −12 eV. A shell may have gaps between its marks, so its centre is a mean and needn't be a level. Weight in a distant band can pull a mark far out, and the centre too.", "The shares of the highest filled and the lowest empty state are means over any states that are degenerate with them. Those within 0.3 eV can differ, since a flatter band nearby can outweigh that state.", "The rest of the states lies in shells that aren't named, such as most elements' outer s, or in no orbital, as between the atoms. Most metals' empty p shells aren't projected on, so their neighbours' counts and shares take in part of that weight.", "These states are calculated without spin–orbit coupling, which would split Ir 5d and Ta 5d.", "The remaining notes are on the crystal's structure and ground state.", "The magnetic orders were compared without spin–orbit coupling, which is strong on Ir, and can change which is lowest.", "r²SCAN can choose the wrong magnetic order, or give one to a crystal that really has none."], "caution": "The crystal's structure or ground state is in some doubt; see the notes after the results.", "values": {"filled_shells": {"Ir 5d": {"electrons_per_atom": 6.3, "centre_eV": -4.18, "lower_mark_eV": -7.2, "upper_mark_eV": -0.4}, "Ta 5d": {"electrons_per_atom": 2.3, "centre_eV": -4.87, "lower_mark_eV": -7.1, "upper_mark_eV": -2.2}, "O 2p": {"electrons_per_atom": 5.0, "centre_eV": -3.73, "lower_mark_eV": -6.6, "upper_mark_eV": -1.4}}, "shares_within_0.3_eV_of_the_valence_band_top_percent": {"Ir 5d": 53, "O 2p": 43, "Ta 5d": 2, "the rest": 3}, "shares_within_0.3_eV_of_the_conduction_band_bottom_percent": {"Ir 5d": 53, "O 2p": 39, "Ta 5d": 6, "the rest": 2}, "shares_of_the_highest_filled_state_percent": {"Ir 5d": 51, "O 2p": 45, "Ta 5d": 1, "the rest": 3}, "shares_of_the_lowest_empty_state_percent": {"Ir 5d": 55, "O 2p": 35, "Ta 5d": 7, "the rest": 2}}, "structure": {"cell": {"a": 4.644, "c": 9.248}, "sites": [["Mg", "2a", 0, 0, 0], ["Ir", "2a", 0, 0, 0.3314], ["Ta", "2a", 0, 0, 0.6642], ["O", "4c", 0.1906, 0.1906, 0.499], ["O", "4c", 0.1993, 0.1993, 0.1725], ["O", "4c", 0.2078, 0.2078, 0.8239]], "relaxed_in": "r²SCAN", "starting_structure": "a calculated one from the Alexandria database"}, "ground_state": {"method": "r²SCAN", "program": "our DFT code", "energy_above_hull_meV_per_atom": 75, "magnetic_order": "antiferromagnetic"}, "notes_on_the_results": {"notes": ["The remaining notes are on the crystal's structure and ground state.", "The ground state's band edges weren't searched for again with spin–orbit coupling, so its gap with that may be too wide.", "Without a U, the gap in r²SCAN of a compound with moments on an open d shell can be several times too narrow.", "By the formula's charges, its Ir has four 5d electrons, and in an octahedron spin–orbit coupling usually leaves such an ion with no moment (J = 0). So the real crystal may well have no moments on Ir, and no order of them. In our tests K₂OsBr₆ and Ba₂YIrO₆ kept their moments even with the coupling, though both are really non-magnetic (Warzanowski et al., doi:10.1103/PhysRevB.108.125120, 2023; and Hammerath et al., arXiv:1707.06027, 2017)."]}, "run_times": {"this_property": ["Our DFT code, r²SCAN single point with density of states (36 atoms, 5×5×5 k-mesh, 9×9×9 k-mesh for the density of states, spin-polarised): 97 s on 16 vCPUs (AMD EPYC)."]}}